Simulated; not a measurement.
{"formula": "NiGa", "space_group": "Pm-3m", "property": "orbital make-up of the electronic states", "method": {"name": "r²SCAN, with Löwdin's projections of the states", "program": "our DFT code", "known_error": "In our tests on 61 crystals, our DFT code and VASP agreed within 0.05 eV on a centre and 1 point on a share nine times in ten, but another choice of orbitals often changes a share by 10 to 60% of itself, and typically moves a centre by 0.1 eV, or by 0.3 for an early metal's d and 0.7 for a metal's p."}, "notes": ["Our DFT code projects the states on free atoms' orbitals, made orthogonal by Löwdin's method, and our own script averages over energy, so counts and shares are approximate.", "A shell's centre is the mean energy of the middle 80% of its filled states, over all its element's atoms, and its marks are the means around their 10% and 90% points. Its count includes its share of the bonds, so a formally empty shell has one too.", "Energies are from the Fermi level, and states are counted down to −12 eV, or −17 for Ga 4s and Ga 4p. A shell may have gaps between its marks, so its centre is a mean and needn't be a level. Weight in a distant band can pull a mark far out, and the centre too.", "Densities of states are of both spins, and are converged to about 5%, except beside narrow peaks and in dips. Those at the Fermi level are averaged over about 0.1 eV, so beside a steep edge they take in its tail.", "The rest of the states lies in shells that aren't named, such as most elements' outer s, or in no orbital, as between the atoms. Most metals' empty p shells aren't projected on, so their neighbours' counts and shares take in part of that weight.", "The remaining notes are on the crystal's structure and ground state.", "A real form can lie above another if it is made at high pressure or temperature. DFT can also misrank two forms, as r²SCAN puts rutile above anatase, and hcp Co above bcc."], "structure": {"cell": {"a": 2.878}, "sites": [["Ni", "1a", 0, 0, 0], ["Ga", "1b", 0.5, 0.5, 0.5]], "relaxed_in": "r²SCAN", "starting_structure": "a measured one from the Crystallography Open Database"}, "values": {"filled_shells": {"Ni 3d": {"electrons_per_atom": 8.9, "centre_eV": -2.21, "lower_mark_eV": -3.9, "upper_mark_eV": -1.0}, "Ga 4s": {"electrons_per_atom": 1.1, "centre_eV": -7.91, "lower_mark_eV": -11.1, "upper_mark_eV": -4.3}, "Ga 4p": {"electrons_per_atom": 2.4, "centre_eV": -4.82, "lower_mark_eV": -9.4, "upper_mark_eV": -1.4}}, "states_at_the_fermi_level_per_eV_per_atom": 0.4, "mean_states_per_eV_per_atom_in_ranges_from_the_fermi_level": {"−1.5 to 0 eV": 0.6, "−0.3 to 0 eV": 0.48, "0 to 0.3 eV": 0.36, "0 to 1.5 eV": 0.25}, "shares_at_the_fermi_level_percent": {"Ni 3d": 60, "Ga 4p": 28, "Ga 4s": 6, "the rest": 6}, "states_at_the_fermi_level_per_eV_per_atom_of_its_element": {"Ni 3d": 0.48, "Ga 4s": 0.045, "Ga 4p": 0.22}}, "ground_state": {"method": "r²SCAN", "program": "our DFT code", "energy_above_hull_meV_per_atom": 40, "magnetic_order": "none"}, "notes_on_the_results": {"notes": ["Within 1.5 eV of the Fermi level the density of states, per eV and atom and averaged over about 0.1 eV, is highest (1.76) at the lower end of that range. Within 1.5 eV of the Fermi level it is lowest (0.15) at +1.40 eV.", "The remaining notes are on the crystal's structure and ground state.", "The crystal lies 40 meV per atom above another structure of this formula, one built by analogy with a form of NiIn, in space group P6/mmm."]}, "run_times": {"this_property": ["Our DFT code, r²SCAN single point with density of states (2 atoms, 12×12×12 k-mesh, 23×23×23 k-mesh for the density of states): 3 s on 4 vCPUs (AMD EPYC)."]}}